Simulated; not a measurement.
{"series": "Ru(CH3)F4*, on the clean faces of conductors", "what_changes": "the face", "about": "These values are gathered from the members' own records, and the series may have further members that aren't given here. A pair of members is compared in the methods that have both. The methods disagree on it if two put it in opposite orders, each by more than any stated margin, and it's otherwise too close to tell if one is within that margin. Signs are counted likewise. A percentage is null where the mean size is within the margin. Agreement between methods doesn't show that they're right.", "quantities": [{"quantity": "the energy of Ru(solid) + CH4(g) + 4 HF(g) → Ru(CH3)F4* + 2.5 H2(g), in eV", "methods_and_checks": ["Plane-wave PAW DFT. rev-vdW-DF2 made the structures and vibrations, from starts that learned potentials proposed, and r²SCAN+rVV10, optB88-vdW and RPBE are single points on those structures. optB88-vdW is close kin to rev-vdW-DF2, so their agreement shows little, and RPBE has no dispersion, so it binds large fragments too weakly. A star marks what is adsorbed. Each fragment is alone in its cell on a clean face, where a film that grows is crowded and rough. Energies are electronic, with no zero-point energy unless they say so. Against 9 binding energies of H, O and small molecules on Ru, Rh and Ir, derived from measurements, the mean absolute error was 0.33 eV (29% of the mean size) in rev-vdW-DF2, 0.49 (43%) in r²SCAN+rVV10, 0.33 (29%) in optB88-vdW and 0.29 (25%) in RPBE. In rev-vdW-DF2, all of them were too strong. RPBE's error is mostly that of NH₃ and two alkanes, which it binds too weakly or not at all. In rev-vdW-DF2, 7 differences between them of over 0.2 eV (0.61 on average) were 25% off, and 100% had the right sign. So rev-vdW-DF2 missed our pass mark (0.2 eV and 25%, with differences under 50% off and 85% right in sign). Trends between faces are barely tested. No measured case had a halogen, a precursor or a large ligand, or was on Mo or a compound. In all 26 whole reactions that were checked against tabulated enthalpies (of metal halides, carbonyls and RuO₄), all four methods put the way from the gaseous precursor to the film too far uphill, by a mean 1.6 to 1.9 eV a molecule (47% to 57% of the mean size). Their spread doesn't show this error, and how it's shared among the steps is unknown."], "members": [{"member": "Ru(0001)", "note": "In DFT 1 of its 5 starts didn't stay whole, and the lowest of those became Ru(CH3)F3* + F*, so this minimum may be a high and short-lived one, whose energy is no guide to how strongly the face binds it.", "rev-vdW-DF2": 0.39, "r²SCAN+rVV10": -0.32, "optB88-vdW": 0.06, "RPBE": 1.99}, {"member": "RuAl(100)", "rev-vdW-DF2": -3.92, "r²SCAN+rVV10": -4.47, "optB88-vdW": -4.55, "RPBE": -2.93}, {"member": "RuAl(110)", "note": "In DFT 2 of its 5 starts didn't stay whole, and the lowest of those became Ru(CH3)F3* + F*, so this minimum may be a high and short-lived one, whose energy is no guide to how strongly the face binds it.", "rev-vdW-DF2": -0.45, "r²SCAN+rVV10": -0.9, "optB88-vdW": -1.05, "RPBE": 1.04}], "agreement": {"margin": 0.05, "all methods but RPBE": {"on_each_member's_sign": {"agree": 2, "disagree": 1}, "on_each_pair's_order": {"agree": 3, "disagree": 0}}, "all methods": {"on_each_member's_sign": {"agree": 1, "disagree": 2}, "on_each_pair's_order": {"agree": 3, "disagree": 0}}, "r²SCAN+rVV10 against rev-vdW-DF2": {"on_each_member's_sign": {"agree": 2, "disagree": 1}, "on_each_pair's_order": {"agree": 3, "disagree": 0}, "mean_difference": -0.57, "mean_absolute_difference_as_percent_of_the_mean_size": 35.9, "mean_absolute_difference_in_changes_between_members_as_percent_of_their_mean_size": 6.0}, "optB88-vdW against rev-vdW-DF2": {"on_each_member's_sign": {"agree": 3, "disagree": 0}, "on_each_pair's_order": {"agree": 3, "disagree": 0}, "mean_difference": -0.52, "mean_absolute_difference_as_percent_of_the_mean_size": 32.8, "mean_absolute_difference_in_changes_between_members_as_percent_of_their_mean_size": 7.0}, "RPBE against rev-vdW-DF2": {"on_each_member's_sign": {"agree": 2, "disagree": 1}, "on_each_pair's_order": {"agree": 3, "disagree": 0}, "mean_difference": 1.36, "mean_absolute_difference_as_percent_of_the_mean_size": 85.7, "mean_absolute_difference_in_changes_between_members_as_percent_of_their_mean_size": 14.2}}}]}